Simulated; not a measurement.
{"formula": "TiRhZn", "space_group": "P-3m1", "property": "orbital make-up of the electronic states", "method": {"name": "r²SCAN, with Löwdin's projections of the states", "program": "our DFT code", "known_error": "In our tests on 61 crystals, our DFT code and VASP agreed within 0.05 eV on a centre and 1 point on a share nine times in ten, but another choice of orbitals often changes a share by 10 to 60% of itself, and typically moves a centre by 0.1 eV, or by 0.3 for an early metal's d and 0.7 for a metal's p."}, "notes": ["Our DFT code projects the states on free atoms' orbitals, made orthogonal by Löwdin's method, and our own script averages over energy, so counts and shares are approximate.", "A shell's centre is the mean energy of the middle 80% of its filled states, over all its element's atoms, and its marks are the means around their 10% and 90% points. Its count includes its share of the bonds, so a formally empty shell has one too.", "In our tests against measurement (in arXiv:1505.05245 and arXiv:2007.11150), r²SCAN put the d states of Zn and Cd 1.6 to 3.2 eV too high.", "Energies are from the Fermi level, and states are counted down to −12 eV, or −17 for Ti 3d and Zn 3d. A shell may have gaps between its marks, so its centre is a mean and needn't be a level. Weight in a distant band can pull a mark far out, and the centre too.", "Densities of states are of both spins, and are converged to about 5%, except beside narrow peaks and in dips. Those at the Fermi level are averaged over about 0.1 eV, so beside a steep edge they take in its tail.", "The rest of the states lies in shells that aren't named, such as most elements' outer s, or in no orbital, as between the atoms. Most metals' empty p shells aren't projected on, so their neighbours' counts and shares take in part of that weight."], "values": {"filled_shells": {"Ti 3d": {"electrons_per_atom": 3.0, "centre_eV": -2.38, "lower_mark_eV": -5.1, "upper_mark_eV": -0.5}, "Rh 4d": {"electrons_per_atom": 8.4, "centre_eV": -3.29, "lower_mark_eV": -4.7, "upper_mark_eV": -2.0}, "Zn 3d": {"electrons_per_atom": 9.9, "centre_eV": -7.55, "lower_mark_eV": -7.9, "upper_mark_eV": -7.1}}, "states_at_the_fermi_level_per_eV_per_atom": 0.46, "mean_states_per_eV_per_atom_in_ranges_from_the_fermi_level": {"−1.5 to 0 eV": 0.5, "−0.3 to 0 eV": 0.42, "0 to 0.3 eV": 0.66, "0 to 1.5 eV": 0.99}, "shares_at_the_fermi_level_percent": {"Ti 3d": 43, "Rh 4d": 31, "the rest": 25}, "states_at_the_fermi_level_per_eV_per_atom_of_its_element": {"Ti 3d": 0.59, "Rh 4d": 0.43, "Zn 3d": 0.006}}, "structure": {"cell": {"a": 4.361, "c": 5.253}, "sites": [["Ti", "2d", "1/3", "2/3", 0.1898], ["Rh", "2d", "1/3", "2/3", 0.7008], ["Zn", "1a", 0, 0, 0], ["Zn", "1b", 0, 0, 0.5]], "relaxed_in": "r²SCAN", "starting_structure": "a calculated one from the Open Quantum Materials Database"}, "ground_state": {"method": "r²SCAN", "program": "our DFT code", "energy_above_hull_meV_per_atom": 26, "magnetic_order": "none"}, "notes_on_the_results": {"notes": ["Within 1.5 eV of the Fermi level the density of states, per eV and atom and averaged over about 0.1 eV, is highest (1.68) at +1.25 eV. Within 1.5 eV of the Fermi level it is lowest (0.39) at −0.10 eV."]}, "run_times": {"this_property": ["Our DFT code, r²SCAN single point with density of states (6 atoms, 700 k-points, 3,757-point k-mesh for the density of states): 9 s on 16 vCPUs (AMD EPYC)."]}}